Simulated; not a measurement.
{"formula": "MnFe3(PO4)4", "space_group": "Pmn2_1", "property": "magnetic ground state among collinear orders", "method": {"name": "r²SCAN+U (U = 1.7 eV on Mn and 2.5 eV on Fe)", "program": "dft", "known_error": "On oxides and halides with a U in our tests, it told rightly whether a magnet has a net moment or is an antiferromagnet in 158 of 184, missed measured ordered moments by 0.3 μB on average, and gave an order to 10 of 11 that really have none. Its competing phases and elements may have used any of our builds. Put on one zero, their energies agreed within 0.13 meV per atom in nine of ten, but about one magnetic run in fifty ended in another state."}, "notes": ["The moments are spins alone, and a site's is that within a sphere whose radius is about 0.4 of its atom's shortest bond.", "A label such as Fe1 counts that element's sites, in the structure's order.", "In our tests on oxides, the gap in r²SCAN with a U missed measured ones by 0.5 eV on average, and was about as often too wide as too narrow."], "caution": "Some of these results are doubtful; see the notes after them.", "structure": {"cell": {"a": 11.678, "b": 4.801, "c": 9.797}, "sites": [["Mn", "2a", 0, 0.1765, -0.0011], ["Fe", "2a", 0, 0.7969, 0.4901], ["Fe", "4b", 0.2493, 0.6993, 0.9406], ["P", "2a", 0, 0.347, 0.3084], ["P", "2a", 0, 0.65, 0.8149], ["P", "4b", 0.2477, 0.8521, 0.6224], ["O", "2a", 0, 0.036, 0.332], ["O", "2a", 0, 0.4074, 0.1554], ["O", "2a", 0, 0.6013, 0.6619], ["O", "2a", 0, 0.966, 0.8399], ["O", "4b", 0.1019, 0.4959, 0.3821], ["O", "4b", 0.1033, 0.5067, 0.886], ["O", "4b", 0.1463, 0.9993, 0.5465], ["O", "4b", 0.1499, -0.0014, 0.049], ["O", "4b", 0.248, 0.5416, 0.5973], ["O", "4b", 0.2483, 0.9148, 0.7737]], "relaxed_in": "r²SCAN+U (U = 1.7 eV on Mn and 2.5 eV on Fe)", "starting_structure": "a calculated one from the Alexandria database"}, "values": {"magnetic_order": "ferrimagnetic", "kind_of_order_is_decided_in_this_method": true, "net_moment_μB_per_formula_unit": 1.0, "magnetisation_T": 0.042, "site_moments_μB": {"Mn": -3.29, "Fe1": -3.98, "Fe2": 3.98, "O1": -0.09, "O3": -0.07, "O6": 0.06, "O8": 0.05, "O9": 0.09, "O10": 0.09}, "list_of_orders": [{"order": "the ground state's order (spins opposed in all of the Fe2–Mn pairs at 3.75 Å, all of the Fe1–Fe2 pairs at 3.84 Å and none of the Fe1–Mn pairs at 5.14 Å)", "energy_meV_per_magnetic_atom": -42}, {"order": "spins opposed in all of the Fe2–Mn pairs at 3.75 Å, all of the Fe1–Fe2 pairs at 3.84 Å and all of the Fe1–Mn pairs at 5.14 Å", "energy_meV_per_magnetic_atom": -41}, {"order": "spins opposed in 3/4 of the Fe2–Mn pairs at 3.75 Å, 3/4 of the Fe1–Fe2 pairs at 3.84 Å and half of the Fe1–Mn pairs at 5.14 Å", "energy_meV_per_magnetic_atom": -36}, {"order": "Fe opposed to Mn (spins opposed in all of the Fe2–Mn pairs at 3.75 Å, none of the Fe1–Fe2 pairs at 3.84 Å and all of the Fe1–Mn pairs at 5.14 Å)", "energy_meV_per_magnetic_atom": -17.4}, {"order": "parallel spins", "energy_meV_per_magnetic_atom": 0}]}, "ground_state": {"method": "r²SCAN+U", "program": "dft", "energy_above_hull_meV_per_atom": 7}, "notes_on_the_results": {"notes": ["By their coarse meshes of k-points, the list's energies can be several meV off.", "Spins are opposed in all of the Fe2–Mn pairs at 3.75 Å and in all of the Fe1–Fe2 pairs at 3.81 Å.", "This is the lowest state found from 54 collinear starts. The list's distances and energies, per Mn or Fe atom, are from rougher runs with fewer k-points, on the structure relaxed from parallel spins. With the two compared states relaxed and with the full k-points, this state lies 43 meV per Mn or Fe atom below parallel spins. The list leaves out further states, from −35 up.", "The electrons with a U may settle in several states, and this is the lowest that a search found in this cell."]}}